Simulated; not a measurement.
{"formula": "Ca3Ag3In", "space_group": "C2/m", "property": "orbital make-up of the electronic states", "method": {"name": "r²SCAN, with Löwdin's projections of the states", "program": "our DFT code", "known_error": "In our tests on 61 crystals, our DFT code and VASP agreed within 0.05 eV on a centre and 1 point on a share nine times in ten, but another choice of orbitals often changes a share by 10 to 60% of itself, and typically moves a centre by 0.1 eV, or by 0.3 for an early metal's d and 0.7 for a metal's p."}, "notes": ["Our DFT code projects the states on free atoms' orbitals, made orthogonal by Löwdin's method, and our own script averages over energy, so counts and shares are approximate.", "A shell's centre is the mean energy of the middle 80% of its filled states, over all its element's atoms, and its marks are the means around their 10% and 90% points. Its count includes its share of the bonds, so a formally empty shell has one too.", "Energies are from the Fermi level, and states are counted down to −12 eV, or −17 for In 5s and In 5p. A shell may have gaps between its marks, so its centre is a mean and needn't be a level. Weight in a distant band can pull a mark far out, and the centre too.", "Densities of states are of both spins, and are converged to about 5%, except beside narrow peaks and in dips. Those at the Fermi level are averaged over about 0.1 eV, so beside a steep edge they take in its tail.", "The rest of the states lies in shells that aren't named, such as most elements' outer s, or in no orbital, as between the atoms. Most metals' empty p shells aren't projected on, so their neighbours' counts and shares take in part of that weight.", "The empty d shell of Ca is projected on for the shares, and not for the counts.", "The d shell of Ca is wide enough to take in part of the neighbours' states, so its weight at the Fermi level can be too high.", "These states are calculated without spin–orbit coupling, which would split In 5p."], "caution": "The crystal's structure or ground state is in some doubt; see the notes after the results.", "values": {"filled_shells": {"Ag 4d": {"electrons_per_atom": 9.9, "centre_eV": -5.08, "lower_mark_eV": -5.6, "upper_mark_eV": -4.4}, "In 5s": {"electrons_per_atom": 1.6, "centre_eV": -5.41, "lower_mark_eV": -7.5, "upper_mark_eV": -1.5}, "In 5p": {"electrons_per_atom": 2.9, "centre_eV": -2.09, "lower_mark_eV": -5.3, "upper_mark_eV": -0.3}}, "states_at_the_fermi_level_per_eV_per_atom": 0.57, "mean_states_per_eV_per_atom_in_ranges_from_the_fermi_level": {"−1.5 to 0 eV": 0.41, "−0.3 to 0 eV": 0.55, "0 to 0.3 eV": 0.61, "0 to 1.5 eV": 0.67}, "shares_at_the_fermi_level_percent": {"Ca 3d": 37, "In 5p": 24, "Ag 4d": 3, "In 5s": 2, "the rest": 35}, "states_at_the_fermi_level_per_eV_per_atom_of_its_element": {"Ca 3d": 0.49, "Ag 4d": 0.039, "In 5s": 0.062, "In 5p": 0.96}}, "structure": {"cell": {"a": 11.673, "b": 4.448, "c": 15.135, "beta": 109.29}, "sites": [["Ca", "4i", 0.0194, 0, 0.3807], ["Ca", "4i", 0.1097, 0, 0.9238], ["Ca", "4i", 0.2393, 0, 0.2275], ["Ag", "4i", 0.3756, 0, 0.4574], ["Ag", "4i", 0.3933, 0, 0.9237], ["Ag", "4i", 0.476, 0, 0.7699], ["In", "4i", 0.2659, 0, 0.6025]], "relaxed_in": "r²SCAN", "starting_structure": "a calculated one from the Alexandria database"}, "ground_state": {"method": "r²SCAN", "program": "our DFT code", "energy_above_hull_meV_per_atom": 53, "magnetic_order": "none"}, "notes_on_the_results": {"notes": ["Within 1.5 eV of the Fermi level the density of states, per eV and atom and averaged over about 0.1 eV, is highest (0.83) at +1.40 eV. Within 1.5 eV of the Fermi level it is lowest (0.32) at −1.10 eV.", "The remaining notes are on the crystal's structure and ground state.", "Another structure of this formula, one built by analogy with a form of Ca₃Au₃In, in space group Pnma, lies 51 meV per atom below the crystal."]}, "run_times": {"this_property": ["Our DFT code, r²SCAN single point with density of states, 2 runs (14 atoms, 9×9×9 k-mesh, 16×16×16 k-mesh for the density of states): 5.1 to 6.8 min each on 16 vCPUs (Intel Xeon).", "Of these, the runs added for the analysis of the shells (methods run: r²SCAN) used 82 vCPU-minutes.", "Of these, the runs added for the analysis of the Fermi level (methods run: r²SCAN) used 1.8 vCPU-hours.", "A calculation may also rest on runs that weren't added for it."]}}